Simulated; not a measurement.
{"material": "amorphous Zr₇₄Hf₂₀Ba₆ oxide", "family": "amorphous high-κ oxides", "design": {"base": "Zr", "second": "Hf", "second_percent": 20, "third": "Ba", "third_percent": 6, "fourth": null, "fourth_percent": 0, "nitrogen": 0}, "nominal_atomic_percent": {"Ba": 2.04, "Hf": 6.8, "O": 65.99, "Zr": 25.17}, "method": "One cell of this glass, which learned potentials quenched from the melt and DFT then relaxed. One cell's values scatter about the glass's. Springs kept the hot anions from pairing. So fast a quench leaves more disorder than a real glass has, and the composition may really crystallise or unmix. VASP then calculated the cells in r²SCAN+rVV10 at one k-point, without spin. A cell counts as relaxed if no force is over 0.15 eV/Å. A learned potential proposes how the ions follow a strain or a field, and directions in which it slides are pinned. That can leave one cell's modulus a fifth too high. The moduli are Voigt's averages, an upper bound. Neighbours are counted within 1.32 times the cation's usual distance to its three nearest anions, and their means are over the cations. The mean bond length averages each kind of bond's median. The formation energy is from the elements' crystals and molecules, whose runs had their own cutoff and k-meshes, with no correction. The electrons' responses are plain r²SCAN's. The spectrum is of independent electrons on a finer mesh, with the empty bands raised by HSE06's shift. Tauc's line is fitted where α is 30,000 to 200,000 per cm, and no gap is given where it ends well below the cells' lowest transitions. The index is at 633 nm, from ε∞ in a finite field, with that spectrum's dispersion.", "check_against_measurements": {"summary": "Against measurements on dense films and bulk glasses of oxides and oxynitrides, this method's mean error, and its root-mean-square error in a change, were: density 1% low and 5% (45 cases); Young's modulus 18% low and 21% (29 cases); index 1% high and 3% (34 cases); dielectric constant κ 3% low and 37% (76 cases); Tauc gap 13% low and 23% (31 cases, and 1 with no value). Over amorphous materials of all sorts, they were 1% high and 2% for 50 bond lengths, and 1% high and 13% for 53 coordination numbers. No formation energy or thermal conductivity was compared.", "properties": {"density": {"bar": "met", "least_change_taken_as_resolved": "12%"}, "Young's modulus": {"bar": "missed, with an error in a change of 21% (23% among films), against a bar of 11% and 64% for predicting no change", "least_change_taken_as_resolved": "26%"}, "refractive index": {"bar": "missed, with an error in a change of 4.1% among films, against a bar of 3.5% and 19% for predicting no change", "least_change_taken_as_resolved": "7%"}, "dielectric constant κ": {"bar": "missed, with an error in a change of 37% (45% among films), against a bar of 15% and 90% for predicting no change", "least_change_taken_as_resolved": "57%"}, "Tauc gap": {"bar": "missed, with an error in a change of 23%, against a bar of 9% and 39% for predicting no change", "least_change_taken_as_resolved": "26%"}, "mean bond length": {"bar": "missed, with an error in a change of 2.7% among films, against a bar of 2% and 22% for predicting no change", "least_change_taken_as_resolved": "4%"}, "mean coordination number": {"bar": "missed, with an error in a change of 13% (15% among films), against a bar of 10% and 69% for predicting no change", "least_change_taken_as_resolved": "17%"}}}, "known_limit": "In the comparison with measurements, five of nine films with much La or Zr had a calculated κ of 1.6 to 1.8 times the measured one, though two of LaLuO₃ had a third too little. So a rise in κ that comes from adding either may not be real.", "atoms_in_the_cell": {"Ba": 2, "Hf": 7, "O": 66, "Zr": 25}, "density_g_per_cm3": 6.277, "youngs_modulus_gpa": 126.124, "mean_coordination": 6.559, "mean_bond_length_angstrom": 2.183, "formation_energy_ev_per_atom": -3.665, "static_dielectric_constant": 21.456, "refractive_index": 2.139, "tauc_gap_ev": 5.178, "bulk_modulus_gpa": 119.56, "shear_modulus_gpa": 47.623, "electronic_dielectric_constant": 4.429, "hse06_gap_between_levels_at_gamma_ev": 5.1, "failures": [], "structure_from_the_learned_potential": {"cubic_cell_side_angstrom": 10.89, "positions_angstrom": {"Ba": [[5.294, 9.588, 6.336], [10.581, 9.502, 1.178]], "Hf": [[0.812, 2.607, 3.039], [2.377, 7.243, 10.757], [6.023, 7.805, 3.166], [7.814, 8.142, 8.952], [8.158, 5.918, 0.357], [5.277, 2.026, 0.725], [2.182, 8.385, 7.477]], "O": [[1.574, 1.009, 1.738], [0.793, 7.0, 6.722], [2.828, 9.207, 0.531], [2.395, 8.937, 5.47], [8.459, 7.432, 4.626], [8.796, 5.203, 8.062], [0.521, 9.771, 7.075], [4.12, 7.626, 9.841], [5.162, 3.751, 4.355], [0.286, 7.145, 4.092], [4.564, 3.541, 1.787], [2.02, 6.775, 1.884], [7.617, 1.174, 4.427], [3.704, 0.719, 0.192], [9.888, 5.806, 1.5], [0.695, 0.209, 10.037], [5.186, 0.79, 8.78], [6.708, 9.014, 1.691], [2.676, 3.296, 3.383], [0.425, 2.995, 9.654], [9.317, 7.097, 10.001], [3.315, 9.833, 8.268], [6.749, 7.523, 7.364], [6.759, 6.937, 10.152], [6.258, 9.497, 9.141], [2.998, 0.63, 4.063], [0.088, 4.475, 3.561], [7.072, 2.524, 8.222], [5.092, 0.579, 2.334], [0.493, 4.585, 7.499], [10.127, 9.969, 4.879], [2.761, 5.877, 4.636], [3.399, 5.474, 0.168], [6.486, 4.835, 0.553], [9.274, 7.733, 7.419], [6.562, 9.491, 4.194], [5.055, 3.291, 10.088], [1.522, 9.573, 3.112], [10.22, 2.739, 1.621], [6.832, 0.844, 0.08], [8.919, 4.074, 10.54], [4.887, 5.036, 8.226], [2.294, 1.131, 6.408], [9.012, 1.521, 9.619], [1.177, 7.998, 9.201], [7.01, 2.611, 1.88], [8.819, 0.297, 1.844], [3.494, 3.694, 6.728], [1.412, 3.268, 5.473], [1.721, 3.568, 1.094], [8.433, 0.039, 7.224], [3.697, 7.174, 6.988], [4.103, 8.7, 3.097], [8.735, 2.836, 6.192], [5.848, 6.709, 5.004], [4.806, 6.069, 2.561], [7.826, 4.363, 3.957], [6.506, 4.622, 6.453], [8.875, 9.812, 9.563], [0.864, 5.782, 10.122], [9.713, 5.601, 5.586], [10.579, 1.638, 7.419], [2.86, 2.284, 8.933], [5.254, 1.818, 6.124], [7.499, 6.361, 2.335], [0.05, 1.329, 4.363]], "Zr": [[4.827, 2.766, 8.172], [4.54, 5.606, 6.175], [1.802, 1.769, 10.666], [6.228, 4.543, 2.61], [2.368, 7.77, 3.68], [3.175, 10.578, 2.165], [10.169, 8.125, 5.593], [1.39, 10.703, 5.11], [7.212, 0.507, 8.978], [6.811, 2.932, 5.359], [1.458, 2.757, 7.529], [0.016, 4.358, 0.329], [3.48, 2.419, 5.053], [9.014, 3.187, 8.236], [10.329, 10.765, 8.523], [9.29, 5.783, 3.504], [0.836, 5.191, 5.416], [9.238, 0.922, 5.528], [6.956, 10.725, 2.674], [7.74, 6.207, 6.292], [4.329, 9.833, 9.869], [5.129, 5.613, 10.062], [3.125, 4.917, 2.188], [8.575, 1.969, 0.761], [10.618, 6.347, 8.456]]}}, "structure_relaxed_by_dft": {"cubic_cell_side_angstrom": 10.874, "positions_angstrom": {"Ba": [[5.27, 9.592, 6.313], [10.574, 9.484, 1.164]], "Hf": [[0.815, 2.593, 3.046], [2.37, 7.239, 10.742], [6.019, 7.798, 3.153], [7.798, 8.128, 8.925], [8.145, 5.904, 0.345], [5.28, 2.027, 0.723], [2.173, 8.377, 7.47]], "O": [[1.573, 1.011, 1.747], [0.795, 6.979, 6.72], [2.824, 9.194, 0.532], [2.405, 8.923, 5.466], [8.446, 7.434, 4.599], [8.757, 5.207, 8.058], [0.524, 9.748, 7.052], [4.111, 7.617, 9.824], [5.152, 3.735, 4.337], [0.287, 7.127, 4.086], [4.562, 3.54, 1.781], [2.009, 6.769, 1.88], [7.606, 1.174, 4.414], [3.695, 0.725, 0.212], [9.878, 5.797, 1.488], [0.702, 0.204, 10.031], [5.174, 0.795, 8.812], [6.701, 8.999, 1.675], [2.674, 3.295, 3.371], [0.422, 2.982, 9.636], [9.306, 7.098, 9.99], [3.3, 9.831, 8.253], [6.727, 7.5, 7.336], [6.75, 6.913, 10.114], [6.249, 9.481, 9.104], [2.997, 0.634, 4.058], [0.084, 4.464, 3.562], [7.068, 2.523, 8.23], [5.09, 0.585, 2.337], [0.439, 4.549, 7.477], [10.096, 9.951, 4.879], [2.758, 5.864, 4.635], [3.377, 5.467, 0.166], [6.475, 4.833, 0.56], [9.256, 7.733, 7.407], [6.563, 9.476, 4.18], [5.046, 3.305, 10.082], [1.516, 9.559, 3.119], [10.222, 2.731, 1.617], [6.838, 0.842, 0.098], [8.915, 4.061, 10.518], [4.85, 5.03, 8.214], [2.29, 1.118, 6.401], [9.02, 1.504, 9.603], [1.157, 8.002, 9.196], [7.01, 2.621, 1.879], [8.827, 0.302, 1.845], [3.476, 3.684, 6.72], [1.413, 3.249, 5.448], [1.721, 3.563, 1.091], [8.405, 0.027, 7.218], [3.695, 7.18, 6.974], [4.097, 8.696, 3.102], [8.712, 2.831, 6.194], [5.854, 6.672, 4.974], [4.799, 6.077, 2.549], [7.816, 4.37, 3.971], [6.471, 4.599, 6.456], [8.861, 9.793, 9.556], [0.871, 5.761, 10.082], [9.691, 5.606, 5.585], [10.559, 1.618, 7.4], [2.862, 2.281, 8.919], [5.248, 1.81, 6.128], [7.5, 6.362, 2.328], [0.044, 1.321, 4.362]], "Zr": [[4.827, 2.774, 8.165], [4.522, 5.598, 6.167], [1.806, 1.772, 10.657], [6.22, 4.543, 2.611], [2.357, 7.754, 3.682], [3.182, 10.557, 2.166], [10.145, 8.109, 5.588], [1.385, 10.679, 5.102], [7.207, 0.506, 8.968], [6.806, 2.922, 5.347], [1.462, 2.737, 7.51], [0.026, 4.358, 0.332], [3.483, 2.414, 5.036], [9.026, 3.189, 8.234], [10.32, 10.738, 8.523], [9.283, 5.785, 3.494], [0.824, 5.175, 5.414], [9.224, 0.914, 5.528], [6.96, 10.721, 2.661], [7.715, 6.181, 6.267], [4.327, 9.835, 9.847], [5.109, 5.611, 10.045], [3.121, 4.909, 2.181], [8.577, 1.973, 0.753], [10.592, 6.34, 8.442]]}}, "run_times": ["melt and quench on the learned potential PET-MAD-S 1.6 (with VASP's single points, to correct its pressure), 6 runs (97 to 103 atoms): 7,470 to 9,944 s each on 4 vCPUs (AMD EPYC).", "r²SCAN+rVV10 relaxation in VASP, 6 runs (97 to 103 atoms): 342 to 1,683 s each on 16 vCPUs (AMD EPYC, Intel Xeon).", "r²SCAN response to a field in VASP, 4 runs (100 to 103 atoms): 2,656 to 3,614 s each on 16 vCPUs (AMD EPYC).", "r²SCAN+rVV10 force constants in VASP, 4 runs (100 to 103 atoms): 708 to 1,315 s each on 16 vCPUs (AMD EPYC).", "r²SCAN+rVV10 elastic constants in VASP, 6 runs (97 to 103 atoms): 1,000 to 1,953 s each on 16 vCPUs (AMD EPYC, Intel Xeon).", "HSE06 levels in VASP, 4 runs (100 to 103 atoms): 354 to 652 s each on 16 vCPUs (AMD EPYC).", "r²SCAN optical spectrum in VASP, 4 runs (100 to 103 atoms): 585 to 2,202 s each on 16 vCPUs (AMD EPYC, Intel Xeon)."]}